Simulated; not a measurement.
{"formula": "Hf3NiPd3As4", "space_group": "Pm", "property": "Bader charges", "method": {"name": "r²SCAN, with Bader's analysis of the density", "program": "our DFT code", "known_error": "In our tests on over 100 crystals, our DFT code's and VASP's mean charges of an element differed by 0.01 e in the median, and by about 0.3 e at most, in perchlorates, where our DFT code's match a calculation with all the electrons."}, "notes": ["Sites are numbered by element in the order of the structure's list, and are given only where an element's atoms differ by 0.05 e or more.", "A Bader charge is not an oxidation state: in a salt it's usually smaller, and in an alloy it also counts how the atoms share the space.", "Our own script averages the atoms' charges, and gives any maximum of the density on a bond between two like atoms of a non-metal or metalloid to those atoms.", "Electrons between the atoms, as in an electride, count as an atom's unless the density has a maximum there.", "The values leave out spin–orbit coupling."], "values": {"mean_charges_e": {"Hf": 1.73, "Ni": -0.09, "Pd": -0.53, "As": -0.87}, "charges_of_unlike_sites_e": {"Hf1": 1.74, "Hf2": 1.69, "Hf3": 1.75, "Pd1": -0.45, "Pd2": -0.55, "Pd3": -0.59, "As1": -0.78, "As2": -0.72, "As3": -0.89, "As4": -1.11}, "mean_basin_volumes_Å3": {"Hf": 13.7, "Ni": 13.4, "Pd": 17.8, "As": 20.8}}, "structure": {"cell": {"a": 6.526, "b": 3.874, "c": 7.554, "beta": 90.57}, "sites": [["Hf", "1a", 0, 0, 0], ["Hf", "1a", 0.4986, 0, 0.1427], ["Hf", "1b", 0.5726, 0.5, 0.5148], ["Ni", "1a", 0.8868, 0, 0.3731], ["Pd", "1a", 0.4146, 0, 0.7638], ["Pd", "1b", 0.1791, 0.5, 0.2672], ["Pd", "1b", 0.6872, 0.5, 0.8883], ["As", "1a", 0.2782, 0, 0.4553], ["As", "1a", 0.8247, 0, 0.6808], ["As", "1b", 0.2744, 0.5, 0.9426], ["As", "1b", 0.7896, 0.5, 0.2115]], "relaxed_in": "r²SCAN", "starting_structure": "a calculated one from the Open Quantum Materials Database"}, "ground_state": {"method": "r²SCAN", "program": "our DFT code", "energy_above_hull_meV_per_atom": 18, "magnetic_order": "none"}, "run_times": {"this_property": ["Our DFT code, r²SCAN single point with Bader charges (11 atoms, 448 k-points): 73 s on 16 vCPUs (Intel Xeon)."]}}